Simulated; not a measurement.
{"formula": "BaLaMnO4", "space_group": "Pnma", "property": "Bader charges", "method": {"name": "r²SCAN+U (U = 1.7 eV on Mn), with Bader's analysis of the density", "program": "our DFT code", "known_error": "In our tests on over 100 crystals, our DFT code's and VASP's mean charges of an element differed by 0.01 e in the median, and by about 0.3 e at most, in perchlorates, where our DFT code's match a calculation with all the electrons."}, "notes": ["Sites are numbered by element in the order of the structure's list, and are given only where an element's atoms differ by 0.05 e or more.", "A Bader charge is not an oxidation state: in a salt it's usually smaller, and in an alloy it also counts how the atoms share the space.", "Our own script averages the atoms' charges, and gives any maximum of the density on a bond between two like atoms of a non-metal or metalloid to those atoms.", "The remaining notes are on the crystal's structure and ground state.", "In our tests on oxides, the gap in r²SCAN with a U missed measured ones by 0.5 eV on average, and was about as often too wide as too narrow.", "r²SCAN+U can choose the wrong magnetic order, or give one to a crystal that really has none."], "caution": "The crystal's structure or ground state is in some doubt; see the notes after the results.", "structure": {"cell": {"a": 6.965, "b": 5.745, "c": 10.289}, "sites": [["Ba", "4c", 0.1559, 0.25, 0.4249], ["La", "4c", 0.0087, 0.25, 0.7911], ["Mn", "4c", 0.1683, 0.25, 0.0778], ["O", "4a", 0, 0, 0], ["O", "4c", 0.3453, 0.25, 0.9183], ["O", "8d", 0.2214, 0.5198, 0.6827]], "relaxed_in": "r²SCAN+U (U = 1.7 eV on Mn)", "starting_structure": "a guess, made by putting other elements into another crystal's structure, and relaxing or resizing it with learned potentials"}, "values": {"mean_charges_e": {"Ba": 1.55, "La": 2.11, "Mn": 1.7, "O": -1.34}, "charges_of_unlike_sites_e": {"O1": -1.35, "O2": -1.4, "O3": -1.31}, "mean_basin_volumes_Å3": {"Ba": 22.8, "La": 17.2, "Mn": 9.3, "O": 13.4}}, "ground_state": {"method": "r²SCAN+U", "program": "our DFT code", "energy_above_hull_meV_per_atom": 0, "magnetic_order": "antiferromagnetic"}, "notes_on_the_results": {"notes": ["The remaining notes are on the crystal's structure and ground state.", "In rougher runs, whose k-points may differ, another magnetic order lies only 1.7 meV per Mn above the one that is given, and has a gap in r²SCAN+U that is about 0.4 eV narrower."]}, "run_times": {"this_property": ["Our DFT code, r²SCAN+U single point with Bader charges (28 atoms, 96 k-points, spin-polarised): 1.9 min on 16 vCPUs (AMD EPYC)."]}}